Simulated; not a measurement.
{"formula": "Ca8As3PI4", "space_group": "R-3m", "property": "electric field gradients and quadrupole couplings", "method": {"name": "r²SCAN+rVV10", "program": "dft", "known_error": "In our tests on 74 crystals, 83 quadrupole couplings of various elements lay typically 10% from the measured ones, and within 25% four times in five, though small ones can be far off."}, "notes": ["The gradients are for atoms at rest. Vzz is the tensor's principal value of largest size. A coupling is the size of eQVzz/h, for the isotope's tabulated quadrupole moment Q (Stone, IAEA, INDC(NDS)-0833, 2021). A site's number counts its element's sites in the structure's order.", "Spin–orbit coupling is left out, which can move the gradients at and beside I. In our tests it moved some heavy elements' by next to nothing, and Bi's in Bi₂Se₃ by over half.", "The remaining notes are on the crystal's structure and ground state.", "The gap in r²SCAN+rVV10 is typically 20 to 30% too narrow, by our tests."], "values": {"sites": {"Ca1": {"Vzz_1e21_V_per_m2": 1.66, "asymmetry": 0.0, "isotope": "43Ca", "quadrupole_coupling_size_MHz": 1.64, "highest_NQR_line_MHz": 0.351}, "Ca2": {"Vzz_1e21_V_per_m2": 1.68, "asymmetry": 0.1, "isotope": "43Ca", "quadrupole_coupling_size_MHz": 1.65, "highest_NQR_line_MHz": 0.354}, "As": {"Vzz_1e21_V_per_m2": 3.12, "asymmetry": 0.27, "isotope": "75As", "quadrupole_coupling_size_MHz": 23.5, "highest_NQR_line_MHz": 11.9}, "P": {"Vzz_1e21_V_per_m2": 1.33, "asymmetry": 0.0}, "I1": {"Vzz_1e21_V_per_m2": 1.86, "asymmetry": 0.0, "Vzz_axis": "along c", "isotope": "127I", "quadrupole_coupling_size_MHz": 31.0, "highest_NQR_line_MHz": 9.3}, "I2": {"Vzz_1e21_V_per_m2": 3.03, "asymmetry": 0.42, "Vzz_axis": "at 44° to its shortest bond (to Ca)", "isotope": "127I", "quadrupole_coupling_size_MHz": 50.5, "highest_NQR_line_MHz": 14.7}}}, "structure": {"cell": {"a": 8.681, "c": 22.151}, "sites": [["Ca", "6c", 0, 0, 0.2317], ["Ca", "18h", 0.1648, 0.8352, 0.5645], ["As", "9d", 0.5, 0, 0.5], ["P", "3b", 0, 0, 0.5], ["I", "3a", 0, 0, 0], ["I", "9e", 0.5, 0, 0]], "relaxed_in": "r²SCAN+rVV10", "starting_structure": "a calculated one from the Alexandria database"}, "ground_state": {"method": "r²SCAN+rVV10", "program": "dft", "energy_above_hull_meV_per_atom": 1, "magnetic_order": "none"}, "notes_on_the_results": {"notes": ["By Löwdin's projections, I1's p orbital along the axis of Vzz holds 1.79 electrons, and the two across it 1.82 each on average; I2's p orbital along the axis of Vzz holds 1.78 electrons, and the two across it 1.82 each on average. These counts move charge from anions to cations, so they compare only between sites with like neighbours, and to about 0.03 electron. In our tests an imbalance of under 0.2 electron followed the gradient poorly."]}, "run_times": {"this_property": ["r²SCAN+rVV10 single point with electric field gradients (16 atoms, 108 k-points): 16 s on 16 vCPUs (Intel Xeon).", "r²SCAN+rVV10 single point (16 atoms, 108 k-points): 18 s on 16 vCPUs (Intel Xeon).", "Together these used 9.1 vCPU-minutes."]}}